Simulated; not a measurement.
{"material": "Pmmn Cu₃Ge(100) on Pnnm CrB₄(001)", "family": "joints between two conductors", "design": {"substrate": "CrB4", "film": "Cu3Ge", "fit": 1}, "method": "One abrupt interface between two stoichiometric slabs in vacuum, at 0 K, with the film strained to the substrate. Indices are on the axes of each space group's standard setting. Each crystal was relaxed beforehand in r²SCAN+rVV10 in VASP. The learned potential PET-MAD ranked its faces and endings, and with D3 chose the arrangement, and but for magnetic metals and some other magnets set the film's thinning and inner displacements and each slab's far face, which DFT holds as they are. r²SCAN+rVV10 in our DFT code (PAW, 480 eV, dipole correction) relaxed up to 6 Å on each side of the interface, and the same atoms of each slab alone, for up to three pairs of endings. The values are those of the pair with the highest work of separation less the cost of its two cuts, which is the potential's less what the bare slabs gain in DFT.", "check_against_measurements": {"summary": "The works were compared with published values for 30 pairs. The 6 pairs of solid elements, whose values rest on estimated surface energies, were 0.27 J/m² off (root mean square), but the 24 of a metal on a carbide, nitride or boride, mostly measured as liquid drops and then raised by 28% (the median by which the solid metals' calculated surface energies exceed their liquids' measured surface tensions), were 1.3 J/m² too high on average, and their differences hardly beat predicting none (1.15 against 1.26 J/m²). The work functions of 41 faces, nearly all of elements, were 0.31 eV off, and 0.11 eV too low on average. Works between other compounds, and the distance, are unchecked. About a fifth of the library was added after this comparison: most of its magnets, ordered alloys and semimetals, every crystal of over 24 atoms, and those with Pr, Nd or a noble gas.", "properties": {"work of separation": {"bar": "missed, with an error in a change of 1.18 J/m², against a bar of 0.45 and 1.44 for predicting no change", "least_change_taken_as_resolved": "1.45 J/m²"}, "contact potential": {"bar": "missed, with an error in a change of 0.41 eV, against a bar of 0.30 and 0.82 for predicting no change", "least_change_taken_as_resolved": "0.45 eV"}}}, "warnings": ["Nothing tests how far the two crystals would react in time, or whether this interface could be grown. Other faces, endings or oxygen contents can give very different values."], "substrate": {"formula": "CrB4", "space_group": "Pnnm", "lattice_lengths_A": [4.706, 5.452, 2.845], "face": "(001)", "cells_in_the_ending": 1, "outer_planes_before_relaxing": "CrB₄, CrB₄ at 1.4 Å, CrB₄ at 2.8 Å", "on_the_relaxed_bare_face": "each element's outermost atom lies at a depth of 0.0 Å for B and 0.1 Å for Cr", "bare_work_function_eV": 4.83}, "film": {"formula": "Cu3Ge", "space_group": "Pmmn", "lattice_lengths_A": [4.158, 5.218, 4.519], "face": "(100)", "cells_in_the_ending": 1, "outer_planes_before_relaxing": "Cu₃Ge, Cu₃Ge at 2.1 Å", "on_the_relaxed_bare_face": "each element's outermost atom lies at a depth of 0.0 Å for Ge and 0.2 Å for Cu", "note": "The lattice lengths are the unstrained crystal's, and the bare levels the strained film's.", "bare_work_function_eV": 4.86}, "fit": "1 cell of Cu₃Ge(100) on 1 of CrB₄(001), with [001] along [100], in 25.7 Å² and 59 atoms; the film is strained by +4.5% and +4.1% in the plane and −3.5% along its normal", "values": {"work_of_separation_J_per_m2": 3.65, "shortest_distance_across_A": 2.15, "contact_potential_eV": 0.03}, "standard_errors": {}, "definitions": {"work_of_separation_J_per_m2": "The energy to part the interface into two relaxed slabs, with the film still strained.", "shortest_distance_across_A": "The shortest distance between an atom of the substrate and one of the film.", "contact_potential_eV": "The film's work function less the substrate's, on the bare faces that join."}, "search": ["the learned potential PET-MAD, with D3's dispersion, relaxed 32 placings, and has a work of separation of 3.60 J/m² for this one", "CrB₄ ends, before relaxing and in one cell of its face, in CrB₄, CrB₄ at 1.4 Å, CrB₄ at 2.8 Å", "Cu₃Ge ends, before relaxing and in one cell of its face, in Cu₃Ge, Cu₃Ge at 2.1 Å"], "other_endings": [], "bonding": "shortest distance across 2.15 Å (Cu–B, the film's atom first); contacts within 1.17 times their covalent radii and 0.7 Å of both atoms' shortest: Cu–B 27.3 per nm² at 2.15–2.46 Å, Ge–Cr 3.9 per nm² at 2.52 Å, Cu–Cr 11.7 per nm² at 2.53–2.78 Å", "structure": {"cell_A": [[4.706, 0.0, 0.0], [0.0, 5.452, 0.0], [0.0, 0.0, 33.6]], "symbols": "Cr B B B B Cr B B B B Cr B B B B Cr B B B B Cr B B B B Cr B B B B Cr B B B B Cu Cu Cu Ge Cu Cu Cu Ge Cu Cu Cu Ge Cu Cu Cu Ge Cu Cu Cu Ge Cu Cu Cu Ge", "substrate_atoms": 35, "positions_from_the_learned_potential_A": [[0.0, 0.0, 6.68], [4.06, 3.37, 6.74], [0.65, 2.09, 6.74], [3.71, 1.75, 6.66], [1.0, 3.7, 6.66], [2.35, 2.73, 7.99], [1.62, 4.74, 7.91], [3.08, 0.71, 7.9], [1.28, 0.98, 7.94], [3.42, 4.47, 7.94], [0.0, 0.0, 9.4], [3.95, 3.43, 9.38], [0.76, 2.02, 9.38], [3.63, 1.73, 9.38], [1.08, 3.72, 9.38], [2.35, 2.73, 10.79], [1.59, 4.73, 10.79], [3.12, 0.72, 10.79], [1.29, 0.98, 10.79], [3.41, 4.47, 10.79], [0.0, 0.0, 12.2], [3.94, 3.44, 12.2], [0.77, 2.01, 12.2], [3.63, 1.74, 12.2], [1.07, 3.72, 12.2], [2.35, 2.73, 13.61], [1.6, 4.74, 13.64], [3.1, 0.72, 13.66], [1.29, 0.98, 13.63], [3.42, 4.48, 13.64], [0.03, 0.0, 14.93], [4.01, 3.42, 14.94], [0.68, 2.07, 14.91], [3.68, 1.74, 14.97], [1.04, 3.71, 14.99], [0.07, 0.01, 26.75], [2.44, 1.42, 26.77], [2.44, 4.04, 26.77], [0.04, 2.73, 26.94], [1.56, 2.73, 24.79], [4.0, 1.43, 24.81], [4.01, 4.04, 24.81], [1.72, 0.01, 24.85], [0.1, 0.01, 22.84], [2.44, 1.36, 22.84], [2.44, 4.11, 22.84], [0.03, 2.73, 22.8], [1.64, 2.68, 20.83], [3.95, 1.4, 20.81], [3.94, 4.09, 20.85], [1.74, 0.03, 20.84], [0.17, 5.45, 18.94], [2.48, 1.37, 18.69], [2.38, 4.03, 18.85], [0.1, 2.79, 18.89], [2.19, 2.54, 16.38], [4.4, 1.45, 16.97], [3.96, 4.2, 16.99], [1.68, 5.26, 16.81]], "relaxed_positions_A": [[0.0, 0.0, 6.68], [4.06, 3.37, 6.74], [0.65, 2.09, 6.74], [3.71, 1.75, 6.66], [1.0, 3.7, 6.66], [2.35, 2.73, 7.99], [1.62, 4.74, 7.91], [3.08, 0.71, 7.9], [1.28, 0.98, 7.94], [3.42, 4.47, 7.94], [0.0, 0.0, 9.4], [3.95, 3.43, 9.38], [0.76, 2.02, 9.38], [3.63, 1.73, 9.38], [1.08, 3.72, 9.38], [2.35, 2.73, 10.79], [1.59, 4.73, 10.79], [3.12, 0.72, 10.79], [1.29, 0.98, 10.79], [3.41, 4.47, 10.79], [0.0, 0.0, 12.2], [3.94, 3.45, 12.21], [0.77, 2.01, 12.21], [3.64, 1.74, 12.22], [1.07, 3.71, 12.22], [2.36, 2.73, 13.63], [1.6, 4.74, 13.65], [3.11, 0.71, 13.66], [1.29, 0.99, 13.63], [3.42, 4.47, 13.65], [0.02, -0.0, 14.93], [4.01, 3.42, 14.97], [0.68, 2.07, 14.94], [3.68, 1.74, 15.01], [1.05, 3.72, 15.03], [0.04, -0.02, 26.81], [2.4, 1.39, 26.83], [2.4, 4.01, 26.83], [0.01, 2.7, 27.0], [1.52, 2.7, 24.85], [3.96, 1.4, 24.87], [3.97, 4.01, 24.87], [1.69, -0.03, 24.91], [0.06, -0.02, 22.9], [2.41, 1.32, 22.9], [2.41, 4.07, 22.9], [-0.01, 2.7, 22.86], [1.62, 2.66, 20.86], [3.92, 1.36, 20.87], [3.92, 4.06, 20.91], [1.72, -0.01, 20.91], [0.16, 5.41, 18.99], [2.48, 1.31, 18.72], [2.36, 4.0, 18.88], [0.03, 2.77, 18.93], [2.22, 2.51, 16.39], [4.45, 1.43, 16.99], [3.93, 4.21, 17.01], [1.66, 5.21, 16.83]], "largest_force_eV_per_A": 0.038}, "run_times": ["structure search with the learned potential PET-MAD and D3 (59 atoms): 140 s on 16 vCPUs (Intel Xeon).", "r²SCAN+rVV10 relaxation of a slab in our DFT code, 3 runs (24 to 59 atoms): 39 to 101 s each on 16 vCPUs (AMD EPYC, Intel Xeon).", "r²SCAN+rVV10 single point of a slab in our DFT code, 3 runs (24 to 59 atoms): 18 to 70 s each on 16 vCPUs (AMD EPYC)."]}